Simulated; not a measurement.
{"formula": "Li3TiV2O6", "space_group": "P-1", "property": "magnetic ground state among collinear orders", "method": {"name": "r²SCAN+U (U = 1.4 eV on Ti and 1 eV on V)", "program": "dft", "known_error": "On oxides and halides with a U in our tests, it told rightly whether a magnet has a net moment or is an antiferromagnet in 158 of 184, missed measured ordered moments by 0.3 μB on average, and gave an order to 10 of 11 that really have none. Its competing phases and elements may have used any of our builds. Put on one zero, their energies agreed within 0.13 meV per atom in nine of ten, but about one magnetic run in fifty ended in another state."}, "notes": ["The moments are spins alone, and a site's is that within a sphere whose radius is about 0.4 of its atom's shortest bond.", "The crystal's structure is within 0.1 Å of space group C2/m.", "In our tests on oxides, the gap in r²SCAN with a U missed measured ones by 0.5 eV on average, and was about as often too wide as too narrow.", "With a U, an order of the d orbitals can distort a crystal far more than it really does."], "caution": "Some of these results are doubtful; see the notes after them.", "values": {"magnetic_order": "antiferromagnetic", "kind_of_order_is_decided_in_this_method": true, "net_moment_μB_per_formula_unit": 0.0, "site_moments_μB": {"V": [1.73, -1.73]}, "list_of_orders": [{"order": "spins opposed in none of the Ti–Ti pairs at 2.91 Å, none of the V–V pairs at 2.91 Å, none of the Ti–V pairs at 2.92 Å, all of the V–V pairs at 2.98 Å and 5/6 of the Ti–V pairs at 5.13 Å (0.3 μB on Ti)", "energy_meV_per_magnetic_atom": -30}, {"order": "spins opposed in none of the Ti–Ti pairs at 2.91 Å, none of the V–V pairs at 2.91 Å, all of the Ti–V pairs at 2.92 Å, all of the V–V pairs at 2.98 Å and 1/3 of the Ti–V pairs at 5.13 Å (0.2 μB on Ti)", "energy_meV_per_magnetic_atom": -30}, {"order": "spins opposed in none of the Ti–Ti pairs at 2.91 Å, none of the V–V pairs at 2.91 Å, all of the Ti–V pairs at 2.92 Å, all of the V–V pairs at 2.98 Å and half of the Ti–V pairs at 5.13 Å (0.2 μB on Ti)", "energy_meV_per_magnetic_atom": -30}, {"order": "parallel spins (0.4 μB on Ti)", "energy_meV_per_magnetic_atom": 0}, {"order": "Ti opposed to V (spins opposed in none of the Ti–Ti pairs at 2.91 Å, none of the V–V pairs at 2.91 Å, all of the Ti–V pairs at 2.92 Å, none of the V–V pairs at 2.98 Å and all of the Ti–V pairs at 5.13 Å) (0.2 μB on Ti)", "energy_meV_per_magnetic_atom": 13.1}, {"order": "spins opposed in all of the Ti–Ti pairs at 2.91 Å, all of the V–V pairs at 2.91 Å, half of the Ti–V pairs at 2.92 Å, half of the V–V pairs at 2.98 Å and 2/3 of the Ti–V pairs at 5.13 Å (0.2 μB on Ti)", "energy_meV_per_magnetic_atom": 32}, {"order": "the ground state's order (spins opposed in all of the V–V pairs at 2.91 Å and half at 2.98 Å)", "energy_meV_per_magnetic_atom": 35}]}, "structure": {"cell": {"a": 2.943, "b": 5.972, "c": 6.548, "alpha": 75.39, "beta": 77.04, "gamma": 89.36}, "sites": [["Li", "1a", 0, 0, 0], ["Li", "2i", 0.3283, 0.6672, 0.3393], ["Ti", "1c", 0, 0.5, 0], ["V", "2i", 0.3409, 0.1552, 0.344], ["O", "2i", 0.1451, 0.5889, 0.6838], ["O", "2i", 0.1638, 0.0813, 0.6691], ["O", "2i", 0.4986, 0.2729, 0.0055]], "relaxed_in": "r²SCAN+U (U = 1.4 eV on Ti and 1 eV on V)", "starting_structure": "a calculated one from the Materials Project"}, "ground_state": {"method": "r²SCAN+U", "program": "dft", "energy_above_hull_meV_per_atom": 11}, "notes_on_the_results": {"notes": ["By their coarse meshes of k-points, the list's energies can be several meV off.", "The crystal's relaxation began in space group Cm with 12 atoms in the primitive cell, and didn't keep that symmetry.", "Spins are parallel out to 2.72 Å, and opposed in all of the V–V pairs at 2.82 Å and in all at 2.94 Å. The spins form (100) layers 0.9 to 2.0 Å apart, two up and two down.", "This is the lowest state found from 25 collinear starts. The list's distances and energies, per V, are from rougher runs with fewer k-points, on the structure relaxed from parallel spins. With the two compared states relaxed and with the full k-points, this state lies 95 meV per V below parallel spins. The order that is lowest in the list ends 41 meV per V above this one. The list leaves out further states, from −29 up. In the list, the states at −30, 0, +13.1 and +35 are metals.", "This order ends lower than in the list, after a relaxation that strains the crystal by up to 2.9% and shifts atoms by up to 0.11 Å.", "The electrons with a U may settle in several states, and this is the lowest that a search found in this cell. The orbitals with a U have less symmetry than the starting structure, and the atoms were free to follow."]}}